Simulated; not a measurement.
{"formula": "IrZn4", "space_group": "Im-3m", "property": "Bader charges", "method": {"name": "r²SCAN, with Bader's analysis of the density", "program": "our DFT code", "known_error": "In our tests on over 100 crystals, our DFT code's and VASP's mean charges of an element differed by 0.01 e in the median, and by about 0.3 e at most, in perchlorates, where our DFT code's match a calculation with all the electrons."}, "notes": ["A Bader charge is not an oxidation state: in a salt it's usually smaller, and in an alloy it also counts how the atoms share the space.", "Our own script averages the atoms' charges, and gives any maximum of the density on a bond between two like atoms of a non-metal or metalloid to those atoms.", "Electrons between the atoms, as in an electride, count as an atom's unless the density has a maximum there.", "The values leave out spin–orbit coupling."], "caution": "The crystal's structure or ground state is in some doubt; see the notes after the results.", "structure": {"cell": {"a": 5.709}, "sites": [["Ir", "2a", 0, 0, 0], ["Zn", "8c", 0.25, 0.25, 0.25]], "relaxed_in": "r²SCAN", "starting_structure": "a calculated one from the Alexandria database"}, "values": {"mean_charges_e": {"Ir": -1.26, "Zn": 0.32}, "mean_basin_volumes_Å3": {"Ir": 23.5, "Zn": 17.4}}, "ground_state": {"method": "r²SCAN", "program": "our DFT code", "energy_above_hull_meV_per_atom": 102, "magnetic_order": "none"}, "notes_on_the_results": {"notes": ["The remaining notes are on the crystal's structure and ground state.", "The crystal lies 102 meV per atom above another structure of this formula, one built by analogy with a form of LiZn₄, in space group C2/c."]}, "run_times": {"this_property": ["Our DFT code, r²SCAN single point with Bader charges (5 atoms, 10×10×10 k-mesh): 14 s on 4 vCPUs (Intel Xeon)."]}}